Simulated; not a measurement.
{"formula": "Ta3SiN4", "space_group": "Pm-3m", "property": "thermal expansion", "method": {"name": "harmonic phonons by finite displacements in r²SCAN", "program": "Our DFT code for the forces and phonopy 4.13 for the interpolation, with our own scripts for the force constants and sums", "known_error": "In our tests of r²SCAN, 11 of 136 crystals with a measured structure had an imaginary mode, and in 7 crystals whose lowest mode was at 20i to 73i cm⁻¹, VASP's lay within 9 cm⁻¹ of it."}, "notes": ["The electrons are smeared by 0.15 eV, which weakens any anomaly that comes from the Fermi surface.", "In a metal an imaginary mode can depend on the functional: in our test on a compound without moments, one of about 70i cm⁻¹ in r²SCAN was a real 75 in PBEsol.", "The k-points can move a metal's low modes far: in our tests a denser mesh raised one by half in one metal, and made a large imaginary one real in another.", "The values leave out spin–orbit coupling."], "caution": "Some of these results are doubtful; see the notes after them.", "structure": {"cell": {"a": 4.391}, "sites": [["Ta", "3c", 0, 0.5, 0.5], ["Si", "1a", 0, 0, 0], ["N", "1b", 0.5, 0.5, 0.5], ["N", "3d", 0.5, 0, 0]], "relaxed_in": "r²SCAN", "starting_structure": "an ordered model of a disordered alloy, made by putting other elements into a structure from the Materials Project or the Crystallography Open Database and relaxing it with the learned potential PET-OMat"}, "values": {"mean_linear_expansion_at_300_K_1e-6_per_K": null}, "ground_state": {"method": "r²SCAN", "program": "our DFT code", "energy_above_hull_meV_per_atom": 782, "magnetic_order": "none"}, "notes_on_the_results": {"notes": ["No expansion was calculated, since the quasi-harmonic approximation needs every phonon to be real.", "The imaginary modes weren't calculated again with more k-points, although too few can make one where the bands are steep.", "There are imaginary modes at 5 of the 5 wavevectors that were calculated. The lowest calculated mode is 618i cm⁻¹ at R. It has 100% of its kinetic energy on N. N moves furthest. So the crystal, as calculated, would distort at 0 K."]}, "run_times": {"this_property": ["Our DFT code, r²SCAN single point (8 atoms, 1,024 k-points): 6 s on 4 vCPUs (AMD EPYC).", "Our DFT code, r²SCAN single point, 14 runs: from 13 s (8 atoms, 1,024 k-points) to 62 s (32 atoms, 256 k-points) on 16 vCPUs (AMD EPYC), summing to 6.8 min.", "phonopy, phonon spectrum and thermal properties from given force constants (8 atoms): 2 s on 4 vCPUs (AMD EPYC).", "phonopy, phonon density of states from given force constants (8 atoms): 1 s on 4 vCPUs (Intel Xeon).", "Together these used 1.8 vCPU-hours."]}}